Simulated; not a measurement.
{"formula": "CaGaNpCl6", "space_group": "P-31c", "property": "relaxed structure and formation energy", "method": {"name": "r²SCAN+U (U = 1 eV on Np)", "program": "dft", "known_error": "On 18 oxides and halides of Np and Pu in our tests, each left out of the fit of its elements' energies, it missed measured formation enthalpies by 0.04 eV per atom on average, but, partly against estimated enthalpies, it put some halides 0.05 to 0.27 too low."}, "notes": ["A learned potential took the relaxation's first steps, and DFT finished it. No distortion of lower symmetry was looked for, except any that an order of spins or orbitals brings, so the crystal may be unstable against one.", "The values with spin–orbit coupling rest on a further run, with no atom moved and the spins started along c. All the others leave it out.", "The hull is built from a list of measured and predicted phases of these elements, in the same method. Most of those were relaxed by a learned potential and then loosely by DFT, which in a few left the potential's cell as it was.", "The energies of the metals with a U, and of O₂, F₂ and Cl₂, each have a shift that is fitted to measured formation enthalpies.", "In our tests on halides, partly against estimated enthalpies, the method favoured trivalent Np too much, by up to 0.25 eV per atom, which bears on the energy above the hull.", "Our list of phases has no other structure of this formula, so none was compared.", "The moments on neptunium are the spins alone, without the orbital moment, which opposes the spin and is usually as large or larger. The real moments on neptunium, and their order, may be quite different, or they may vanish.", "Neptunium has no stable isotope, so this crystal is radioactive.", "The formation energy isn't corrected for spin–orbit coupling.", "In our tests on NpO₂ and PuO₂, the gap in r²SCAN+U was 0.9 to 1.4 eV too narrow (against the measured gaps in McCleskey et al., J. Appl. Phys. 113, 013515, 2013).", "With spin–orbit coupling a gap in r²SCAN+U is usually too narrow, so it needn't be nearer the real one than the gap without.", "r²SCAN+U can choose the wrong magnetic order, or give one to a crystal that really has none."], "caution": "Some of these results are doubtful; see the notes after them.", "structure": {"cell": {"a": 7.202, "c": 12.483}, "sites": [["Ca", "2c", "1/3", "2/3", 0.25], ["Ga", "2b", 0, 0, 0], ["Np", "2d", "2/3", "1/3", 0.25], ["Cl", "12i", -0.0028, 0.3556, 0.6315]], "relaxed_in": "r²SCAN+U (U = 1 eV on Np)", "before_relaxation": {"source": "a calculated one from the Alexandria database", "space_group": "P-31c", "cell": {"a": 7.179, "c": 12.888}, "sites": [["Ca", "2c", "1/3", "2/3", 0.25], ["Ga", "2b", 0, 0, 0], ["Np", "2d", "2/3", "1/3", 0.25], ["Cl", "12i", 0.0015, 0.3593, 0.6337]]}}, "values": {"formation_energy_eV_per_atom": -2.106, "energy_above_hull_meV_per_atom": 96, "band_gap_eV": 2.88, "gap_is_direct": true, "least_direct_gap_eV": 2.88, "density_g_per_cm3": 3.31, "volume_Å3_per_atom": 31.15, "magnetic_order": "ferromagnetic", "kind_of_order_is_decided_in_this_method": false, "net_moment_μB_per_formula_unit": 4.0, "band_gap_with_spin_orbit_eV": 2.72, "dimensions_of_bonding": 3, "is_polar": false, "nearest_neighbours_Å": {"Ca–Cl": 2.74, "Np–Cl": 2.77, "Ga–Cl": 3.05}, "neighbours": {"Ca": "6 Cl at 2.74 Å [CaCl₆ octahedron, angles 82 to 94°]", "Ga": "6 Cl at 3.05 Å [GaCl₆ octahedron, angles 86 to 94°]", "Np": "6 Cl at 2.77 Å [NpCl₆ octahedron, angles 81 to 94°]", "Cl": "1 Ca at 2.74 Å, 1 Np at 2.77 Å and 1 Ga at 3.05 Å"}, "lowest_mixture_of_other_formulas": [{"formula": "NpCl3", "space_group": "P6_3/m", "share_of_atoms": 0.444, "formation_energy_eV_per_atom": -2.461, "structure_is_from": "the Materials Project"}, {"formula": "CaCl2", "space_group": "Pbcn", "share_of_atoms": 0.333, "formation_energy_eV_per_atom": -2.724, "structure_is_from": "the Materials Project"}, {"formula": "GaCl2", "space_group": "C2/m", "share_of_atoms": 0.167, "formation_energy_eV_per_atom": -1.199, "structure_is_by_analogy": true}, {"formula": "Ga", "share_of_atoms": 0.056}], "energy_above_that_mixture_meV_per_atom": 96}, "notes_on_the_results": {"notes": ["Through its 6 Cl, Ca shares edges with 3 Np, and corners with 6 Ga. Through its 6 Cl, Ga shares corners with 6 Ca and 6 Np. Through its 6 Cl, Np shares edges with 3 Ca, and corners with 6 Ga.", "The formation energy is relative to fcc Ca, α-Ga, Np's fitted energy and Cl₂'s fitted energy.", "The GaCl₂ in the mixture lies 32 meV per atom below a measured form, which is in space group Pnna (COD 2107309).", "The magnetic order is undecided, since the lowest states are too close to rank with confidence. The spins lie 7.2 Å or more apart and hardly couple, so they would be paramagnetic at all but the lowest temperatures.", "Occupations of the f shells' natural orbitals, out of 1 for each spin, with U = 1 eV on Np: Np, majority 1.00 × 2, 0.99 × 2, 0.05, 0.02 × 2 and minority 0.04, 0.03 × 2, 0.01 × 3, 0.00. These 5f orbitals are found without spin–orbit coupling, which would mix them, so the real states are combinations of them.", "The electrons with a U may settle in several states, and this is the lowest that a search found in this cell.", "The band gap is direct, at a point near k = (0.25, −0.13, 0.01). Both edges of the gap belong to the majority spin. The conduction bands are as low at Γ, to within 0.01 eV. Here k is in the reciprocal axes of the conventional cell."]}, "run_times": {"relaxation_and_ground_state": ["The learned potential PET-OMat, first guess at the structure, which DFT may not use (18 atoms): 12 s on 4 vCPUs (AMD EPYC).", "r²SCAN+U single point, 8 runs (18 atoms, spin-polarised): from 37 s (12 k-points, light settings) to 79 s (32 k-points) on 4 vCPUs (Intel Xeon), summing to 7.7 min.", "r²SCAN+U single point, 4 runs (36 atoms, spin-polarised, light settings): from 17 s (9 k-points) to 73 s (16 k-points) on 16 vCPUs (Intel Xeon), summing to 2.3 min.", "r²SCAN+U search for the lowest filling of the orbitals, 2 runs (18 atoms, 2×2×2 k-mesh, spin-polarised, light settings): 40 to 68 s each on 4 vCPUs (Intel Xeon).", "r²SCAN+U relaxation, 3 runs (18 atoms, spin-polarised): from 74 s (32 k-points, 9 steps) to 96 s (75 k-points, 2 steps) on 16 vCPUs (Intel Xeon), summing to 4.2 min.", "r²SCAN+U single point with band energies, 4 runs (18 atoms, spin-polarised): from 23 s (75 k-points, bands at 12 k-points) to 47 s (75 k-points, bands at 37 k-points) on 16 vCPUs (Intel Xeon), summing to 2.5 min.", "r²SCAN+U+SOC single point with band energies, 2 runs (18 atoms, 12 k-points): 7.7 min (bands at 14 k-points) and 11 min (with a search for the band edges over many further k-points) on 16 vCPUs (Intel Xeon).", "Together these used 8.0 vCPU-hours."]}}